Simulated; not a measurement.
{"formula": "NaFePO4", "space_group": "Pnma", "property": "lattice thermal conductivity", "of": {"temperature_K": 300}, "method": {"name": "the phonons' Boltzmann equation with three-phonon, four-phonon and isotope scattering but none by spins, and wave-like tunnelling between branches, on forces from r²SCAN+U", "program": "The DFT code, phono3py 4.13 and FourPhonon 1.3, with our own scripts for the force constants", "known_error": "In our test of r²SCAN near 300 K on 7 crystals with such strongly damped phonons, it was typically a factor of 1.4 from the measured value, and mostly too low. None of those was a metal or a magnet, or held hydrogen."}, "notes": ["The conductivity is a mean over directions, for the perfect lattice as it is at 0 K, whether or not that survives to this temperature.", "The force constants were fitted to the forces in 50 randomly displaced supercells, with Born charges found by perturbation theory with PBEsol+U, on the crystal as relaxed in that, with a U of 3.5 eV on Fe.", "The forces are those of the antiferromagnetic state that was calculated, at 0 K. Heat that the spins carry is left out, and so is their scattering of phonons. That scattering would lower the lattice's part, above all where the spins are disordered. In our test at 300 K, MnF₂, MnO and MnTe, and NiO and Fe₂O₃ with a U, came out at 0.7 to 1.4 times their measured conductivities, but Cr₂O₃ at 3.4 times.", "The strongest bonds set the cubic forces' share, which says little of a loosely held atom.", "The carriers' medians are weighted by the heat that each mode carries, and that of the free path needn't be the product of the other two. These medians follow whichever modes still carry the heat, so more scattering can raise them.", "Branches are counted from the lowest at each wavevector.", "The phonons' mesh has 225 wavevectors, and a listed mode's share of the heat is that of all its equivalent wavevectors together. The modes nearest Γ also stand for the longer waves that the mesh misses, so their shares, and those of the lowest frequencies, depend on the mesh. The four-phonon rates are sampled at random, so the lifetime and share of a mode that is scattered mostly that way can be far off.", "Tunnelling between branches is in the conductivity, and is left out of the shares of the heat and of the medians.", "An element's sites are numbered in the order in which the structure lists them.", "The heat capacity and the diffusivity too are the vibrations' alone.", "Wavevectors q are in the reciprocal axes of the conventional cell.", "The remaining notes are on the crystal's structure and ground state.", "In our tests on oxides, the gap in r²SCAN with a U missed measured ones by 0.5 eV on average, and was about as often too wide as too narrow.", "r²SCAN+U can choose the wrong magnetic order, or give one to a crystal that really has none."], "caution": "Some of these results are doubtful; see the notes after them.", "values": {"conductivity_W_per_m_K": 1.8, "conductivity_by_axis_W_per_m_K": {"a": 1.9, "b": 1.8, "c": 1.7}, "isotopically_pure_conductivity_W_per_m_K": 1.8, "conductivity_in_100_nm_grains_W_per_m_K": 1.6, "conductivity_by_axis_within_one_100_nm_grain_W_per_m_K": {"a": 1.6, "b": 1.7, "c": 1.6}, "frequency_below_which_heat_is_carried_in_100_nm_grains_cm-1": {"50%": 88, "90%": 260}, "percent_of_heat_by_the_lowest_three_branches_in_100_nm_grains": 51, "lattice_thermal_diffusivity_mm2_per_s": 0.68, "isochoric_heat_capacity_MJ_per_m3_K": 2.64, "heat_carriers": {"median_free_path_nm": 4.3, "median_speed_km_per_s": 3.1, "median_lifetime_ps": 1.6, "percent_of_heat_capacity_that_carries_half_the_heat": 1.1}, "frequency_below_which_heat_is_carried_cm-1": {"50%": 76, "90%": 253}, "percent_of_heat_by_frequency_cm-1": {"0 to 50": 24, "50 to 100": 34, "100 to 150": 16, "150 to 200": 9, "200 to 250": 7, "250 to 300": 5, "300 to 350": 2, "over 350": 4}, "percent_of_heat_by_branch": {"1": 11, "2": 26, "3": 18, "4": 2, "5": 1, "6": 2, "7 to 84": 39}, "modes_that_carry_the_most_heat": [{"branch": 3, "at": "q = (1/5, 0, 0)", "equivalent_wavevectors": 2, "frequency_cm-1": 51, "speed_km_per_s": 6.7, "lifetime_ps": 8.9, "percent_of_heat": 5.9}, {"branch": 2, "at": "q = (1/5, 1/5, 1/9)", "equivalent_wavevectors": 8, "frequency_cm-1": 55, "speed_km_per_s": 3.6, "lifetime_ps": 5.0, "percent_of_heat": 3.6}, {"branch": 2, "at": "q = (1/5, 0, 0)", "equivalent_wavevectors": 2, "frequency_cm-1": 28, "speed_km_per_s": 3.7, "lifetime_ps": 16, "percent_of_heat": 3.3}, {"branch": 2, "at": "q = (1/5, 0, 1/9)", "equivalent_wavevectors": 4, "frequency_cm-1": 37, "speed_km_per_s": 3.5, "lifetime_ps": 9.3, "percent_of_heat": 3.1}, {"branch": 3, "at": "q = (0, 0, 1/9)", "equivalent_wavevectors": 2, "frequency_cm-1": 48, "speed_km_per_s": 6.4, "lifetime_ps": 4.4, "percent_of_heat": 2.7}, {"branch": 2, "at": "q = (1/5, 1/5, 0)", "equivalent_wavevectors": 4, "frequency_cm-1": 46, "speed_km_per_s": 3.5, "lifetime_ps": 6.3, "percent_of_heat": 2.6}, {"branch": 2, "at": "q = (0, 0, 1/9)", "equivalent_wavevectors": 2, "frequency_cm-1": 28, "speed_km_per_s": 3.8, "lifetime_ps": 11, "percent_of_heat": 2.4}, {"branch": 2, "at": "q = (0, 1/5, 1/9)", "equivalent_wavevectors": 4, "frequency_cm-1": 45, "speed_km_per_s": 3.8, "lifetime_ps": 4.8, "percent_of_heat": 2.2}], "heat_capacity_weighted_anharmonic_linewidth_percent_of_frequency": 4.8, "cubic_forces_at_classical_thermal_displacements_percent_of_harmonic": 14, "four_phonon_percent_of_heat_carrying_phonons_scattering": 17, "tunnelling_percent_of_conductivity": 30}, "structure": {"cell": {"a": 9.005, "b": 6.854, "c": 5.034}, "sites": [["Na", "4c", 0.1499, 0.25, 0.4707], ["Fe", "4a", 0, 0, 0], ["P", "4c", 0.3245, 0.25, 0.9664], ["O", "4c", 0.1519, 0.25, 0.9557], ["O", "4c", 0.3838, 0.25, 0.2543], ["O", "8d", 0.1204, 0.5673, 0.3203]], "relaxed_in": "r²SCAN+U (U = 2.5 eV on Fe)", "starting_structure": "a measured one from the Crystallography Open Database"}, "ground_state": {"method": "r²SCAN+U", "program": "dft", "energy_above_hull_meV_per_atom": 0, "magnetic_order": "antiferromagnetic"}, "notes_on_the_results": {"notes": ["The conductivity would be 18% higher without four-phonon scattering, and unchanged in the relaxation-time approximation.", "Our own correction for the longest sound waves, which phono3py's mesh samples poorly, gives 10% of the conductivity.", "The grains' walls are taken to scatter every phonon. The conductivity in grains includes 0.53 W/(m K) of tunnelling, which was calculated again with the walls' scattering added to the modes' widths. The values by axis within one grain include tunnelling.", "Tunnelling isn't calculated again for the mean values without four-phonon scattering and with one isotope of each element, but is held at 0.53 W/(m K).", "By the fitted force constants, the lowest optical mode at Γ is 85 cm⁻¹, with 87% of its kinetic energy on Fe and 10% on O; and the lowest mode of the waves that double the cell, at q = (0, 0, 1/2), is 36 cm⁻¹, with 48% of its kinetic energy on Fe, 27% on O (21% on O3) and 18% on Na. Under 40 cm⁻¹ the fit can be off by tens of cm⁻¹, and can hide a weak instability. A mode can be low because its atoms are heavy, so these shares needn't show which atom is held most loosely.", "At 300 K its phonons are strongly damped. Heat then also shifts their frequencies, which is left out, and can change the value by a third or more.", "A separate calculation of its harmonic spectrum, by frozen waves, found no imaginary mode at its own wavevectors.", "The remaining notes are on the crystal's structure and ground state.", "The lowest calculated mixture of competing phases rests on the fitted energy of Fe, with which that metal's compounds are usually off by 0.1 eV for each of its atoms, and seldom by over 0.3. Alloys and other metal-rich compounds of Fe are left out in r²SCAN+U, and one of them might lower the mixture."]}, "run_times": {"this_property": ["Drawing of randomly displaced supercells: 4 s on 4 vCPUs (AMD EPYC).", "r²SCAN+U single point, 54 runs (spin-polarised): from 24 s (84 atoms, 4 k-points) to 2.2 min (112 atoms, 2×2×2 k-mesh) on 16 vCPUs (AMD EPYC), summing to 46 min.", "PBEsol+U single point, 2 runs (28 atoms, 36 k-points, spin-polarised): 21 to 26 s each on 4 vCPUs (AMD EPYC).", "PBEsol+U single point (28 atoms, 120 k-points, spin-polarised): 21 s on 16 vCPUs (AMD EPYC).", "PBEsol+U search for the lowest filling of the orbitals (28 atoms, 12 k-points, spin-polarised, light settings): 51 s on 4 vCPUs (AMD EPYC).", "PBEsol+U relaxation (28 atoms, 36 k-points, spin-polarised, 6 steps): 20 s on 16 vCPUs (AMD EPYC).", "PBEsol+U single point with band energies, 2 runs (28 atoms, 120 k-points, spin-polarised): 20 s (bands at 25 k-points) and 34 s (bands at 93 k-points) on 16 vCPUs (AMD EPYC).", "PBEsol+U DFPT permittivity and Born charges with their ground state (28 atoms, 36 k-points, further k-points of its own for the field's response, spin-polarised): 4.2 min on 16 vCPUs (Intel Xeon).", "phono3py and FourPhonon, phonon Boltzmann transport with three-phonon scattering and randomly sampled four-phonon processes, after a fit of force constants to given forces (28 atoms, 225 three-phonon q-points): 4.3 min on 16 vCPUs (AMD EPYC).", "Together these used 15 vCPU-hours."]}}